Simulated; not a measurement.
{"formula": "NaNpO2(CO3)", "space_group": "Pmn2_1", "property": "Mössbauer parameters", "of": {"nucleus": "237Np"}, "method": {"name": "r²SCAN", "program": "dft", "known_error": "In our tests its isomer shifts missed 6 measured ones by 6 mm/s on average, of a range of 92."}, "notes": ["The parameters are for atoms at rest. They are calculated with harder PAW data than usual. Velocities are for the γ ray of 59.54 keV. They are calculated without the U, on the structure and in the magnetic order that r²SCAN+U gave. The coupling is eQVzz, for the ground level's tabulated quadrupole moment Q of +3886 mb (Stone, IAEA, INDC(NDS)-0833, 2021).", "The isomer shift is against NpAl₂, from the density at the nucleus by a straight line that is fitted to the measured shifts of 6 sites. So few sites, of which only one is in a metal, make the known error itself unsure. The one of Np(VI) was missed by 16 mm/s when it was left out of the fit. We haven't compared this nucleus's calculated couplings with measured ones.", "Spin–orbit coupling is left out, which can move the gradients at and beside Np. In our tests it moved some heavy elements' by next to nothing, and Bi's in Bi₂Se₃ by over half.", "The gradients are those of the magnetic state, whose order, uneven filling of the orbitals or slight distortion can give a site a gradient or an asymmetry that the structure's symmetry forbids.", "The remaining notes are on the crystal's structure and ground state.", "The ground state's moments on neptunium are the spins alone, without the orbital moments that spin–orbit coupling brings. The real moments on neptunium, and their order, may be quite different, or they may vanish.", "r²SCAN+U can choose the wrong magnetic order, or give one to a crystal that really has none."], "caution": "The crystal's structure or ground state is in some doubt; see the notes after the results.", "structure": {"cell": {"a": 4.893, "b": 4.39, "c": 10.596}, "sites": [["Na", "2a", 0, 0.2779, 0], ["Np", "2a", 0, 0.7655, 0.255], ["C", "2a", 0, 0.8502, 0.7517], ["O", "2a", 0, 0.1386, 0.7799], ["O", "2a", 0, 0.7421, 0.4267], ["O", "2a", 0, 0.7796, 0.0817], ["O", "4b", 0.2321, 0.7233, 0.7381]], "relaxed_in": "r²SCAN+U (U = 1 eV on Np)", "starting_structure": "a calculated one from the Materials Project"}, "values": {"sites": {"Np": {"isomer_shift_mm_per_s": -18, "quadrupole_coupling_mm_per_s": null}}}, "ground_state": {"method": "r²SCAN+U", "program": "dft", "energy_above_hull_meV_per_atom": 0, "magnetic_order": "ferromagnetic", "kind_of_order_is_decided_in_this_method": false}, "notes_on_the_results": {"notes": ["At Np the calculation gives a quadrupole coupling eQVzz of +127.77 mm/s, from Vzz = +65.3 along c (towards a neighbouring O) and η = 0.29, with Vzz in 10²¹ V/m².", "No quadrupole coupling is given as a value, since the f shell may be partly filled, and this calculation can't be relied on for which of its orbitals are filled.", "No hyperfine field is given, since at Np it usually comes mostly from the 5f electrons' orbital moment, which needs spin–orbit coupling.", "The remaining notes are on the crystal's structure and ground state.", "The magnetic order is undecided, since the lowest states are too close to rank with confidence.", "The electrons with a U may settle in several states, and this is the lowest that a search found in this cell."]}, "run_times": {"this_property": ["r²SCAN single point (16 atoms, 48 k-points, spin-polarised): 45 s on 4 vCPUs (AMD EPYC).", "r²SCAN single point (16 atoms, 168 k-points, spin-polarised): 29 s on 16 vCPUs (AMD EPYC).", "r²SCAN single point with electric field gradients (16 atoms, 168 k-points, spin-polarised, 800 eV cutoff): 71 s on 16 vCPUs (AMD EPYC).", "Together these used 30 vCPU-minutes."]}}